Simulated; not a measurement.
{"formula": "Ag2MgGeO4", "space_group": "I-4", "property": "effective masses", "method": {"name": "r²SCAN without spin–orbit coupling or phonons, as the bare bands' conductivity masses, averaged over each edge's carriers at 300 K", "program": "The DFT code and BoltzTraP2 26.3.1"}, "notes": ["A carrier's mass is the harmonic mean over directions.", "The distance to the next band is the least at one k-point, among the states within 0.1 eV of the edge.", "Values are capped at 50 mₑ. A heavier mass is only rough, and the interpolation's noise can make it far too light.", "Coordinates of k are in the reciprocal axes of the conventional cell.", "The remaining notes are on the crystal's structure and ground state.", "r²SCAN puts Cu's and Ag's filled d levels too high, so such a compound's gap is typically 0.8 to 1.5 eV too narrow, and can close."], "caution": "Some of these results are doubtful; see the notes after them.", "values": {"electron_mass_mₑ": 0.32, "electron_masses_by_direction_mₑ": {"in the ab plane": 0.32, "along c": 0.32}, "electron_density_of_states_mass_mₑ": 0.31, "effective_density_of_conduction_states_at_300_K_per_cm3": 4.4e+18, "conduction_bottom_at": "Γ", "distance_to_the_next_conduction_band_eV": 4.72, "hole_mass_mₑ": 3.4, "hole_masses_by_direction_mₑ": {"in the ab plane": 2.3, "along c": "over 50"}, "hole_density_of_states_mass_mₑ": 12, "effective_density_of_valence_states_at_300_K_per_cm3": 9.8e+20, "valence_top_at": "near k = (0.48, 0.02, 0)", "distance_to_the_next_valence_band_eV": 0.14}, "structure": {"cell": {"a": 5.054, "c": 8.599}, "sites": [["Ag", "2a", 0, 0, 0], ["Ag", "2c", 0, 0.5, 0.25], ["Mg", "2b", 0, 0, 0.5], ["Ge", "2d", 0, 0.5, 0.75], ["O", "8g", 0.1624, 0.2665, 0.6324]], "relaxed_in": "r²SCAN", "starting_structure": "a calculated one from the Alexandria database"}, "ground_state": {"method": "r²SCAN", "program": "dft", "energy_above_hull_meV_per_atom": 42, "magnetic_order": "none"}, "notes_on_the_results": {"notes": ["Holes, whose edge lies at a point near k = (0.48, 0.02, 0): 2.30 mₑ in the ab plane and 73 along c, with a harmonic mean of 3.39. Their density-of-states mass, with all bands and valleys, is 11.5 mₑ. At the edge's own wavevector, the next band lies 0.34 eV lower. Among the states within 0.1 eV of the edge, that vertical distance falls to about 0.14 eV.", "The gap of these bands, 0.82 eV, is well under HSE06's with spin–orbit coupling, 1.93, so their edges may be other states than the real ones, or have other shapes."], "on_the_method": {"known_error": "We have no test on bands as narrow as its holes', whose masses depend strongly on the functional, and whose real carriers often hop as small polarons."}}, "run_times": {"this_property": ["r²SCAN single point with band energies, 4 runs (8 atoms, 6×6×6 k-mesh): from 10 s (bands at 1 k-point) to 23 s (bands at 216 k-points) on 4 vCPUs, summing to 60 s.", "r²SCAN single point with band energies, 3 runs (8 atoms, 6×6×6 k-mesh): from 5 s (bands at 298 k-points) to 11 s (bands at 320 k-points) on 16 vCPUs (AMD EPYC), summing to 23 s.", "BoltzTraP2, band interpolation and Boltzmann transport (8 atoms, 4 bands, 601 irreducible k-points): 35 s on 4 vCPUs (AMD EPYC).", "Together these used 12 vCPU-minutes."]}}